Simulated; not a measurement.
{"formula": "Y2AgBiO6", "space_group": "R3", "property": "Bader charges", "method": {"name": "r²SCAN, with Bader's analysis of the density", "program": "our DFT code", "known_error": "In our tests on over 100 crystals, our DFT code's and VASP's mean charges of an element differed by 0.01 e in the median, and by about 0.3 e at most, in perchlorates, where our DFT code's match a calculation with all the electrons."}, "notes": ["A Bader charge is not an oxidation state: in a salt it's usually smaller, and in an alloy it also counts how the atoms share the space.", "Our own script averages the atoms' charges, and gives any maximum of the density on a bond between two like atoms of a non-metal or metalloid to those atoms.", "The values leave out spin–orbit coupling.", "The remaining notes are on the crystal's structure and ground state.", "r²SCAN puts Cu's and Ag's filled d levels too high, so such a compound's gap is typically 0.8 to 1.5 eV too narrow, and can close."], "values": {"mean_charges_e": {"Ag": 0.62, "Y": 2.27, "Bi": 2.52, "O": -1.28}, "mean_basin_volumes_Å3": {"Ag": 19.8, "Y": 12.9, "Bi": 13.2, "O": 14.9}}, "structure": {"cell": {"a": 5.77, "c": 15.397}, "sites": [["Ag", "3a", 0, 0, 0], ["Y", "3a", 0, 0, 0.2387], ["Y", "3a", 0, 0, 0.7481], ["Bi", "3a", 0, 0, 0.5428], ["O", "9b", 0.0186, 0.3372, 0.1476], ["O", "9b", 0.076, 0.7011, 0.3039]], "relaxed_in": "r²SCAN", "starting_structure": "a calculated one from the Alexandria database"}, "ground_state": {"method": "r²SCAN", "program": "our DFT code", "energy_above_hull_meV_per_atom": 82, "magnetic_order": "none"}, "run_times": {"this_property": ["Our DFT code, r²SCAN single point with Bader charges (10 atoms, 320 k-points): 18 s on 4 vCPUs (AMD EPYC)."]}}